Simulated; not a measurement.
{"formula": "NH4NiPO4·H2O", "space_group": "Pmn2_1", "property": "magnetic ground state among collinear orders", "method": {"name": "r²SCAN+U+rVV10 (U = 2.4 eV on Ni)", "program": "dft", "known_error": "On oxides and halides with a U in our tests, it told rightly whether a magnet has a net moment or is an antiferromagnet in 158 of 184, missed measured ordered moments by 0.3 μB on average, and gave an order to 10 of 11 that really have none. Its competing phases and elements may have used any of our builds. Put on one zero, their energies agreed within 0.13 meV per atom in nine of ten, but about one magnetic run in fifty ended in another state."}, "notes": ["The moments are spins alone, and a site's is that within a sphere whose radius is about 0.4 of its atom's shortest bond.", "A label such as O2 counts that element's sites, in the structure's order.", "In our tests on oxides of divalent Mn or Ni, the gap in r²SCAN with a U was mostly too narrow, by up to 1.8 eV."], "caution": "Some of these results are doubtful; see the notes after them.", "values": {"magnetic_order": "antiferromagnetic", "kind_of_order_is_decided_in_this_method": true, "net_moment_μB_per_formula_unit": 0.0, "site_moments_μB": {"Ni": [1.72, -1.72], "O2": [0.03, -0.03], "O4": [0.06, -0.06, 0.0]}, "list_of_orders": [{"order": "the ground state's order (spins opposed in half of the Ni–Ni pairs at 3.65 Å, none at 4.70 Å and all at 8.75 Å)", "energy_meV_per_magnetic_atom": -3.5}, {"order": "spins opposed in half of the Ni–Ni pairs at 3.65 Å, none at 4.70 Å and none at 8.75 Å", "energy_meV_per_magnetic_atom": -3.5}, {"order": "spins opposed in half of the Ni–Ni pairs at 3.65 Å, all at 4.70 Å and all at 8.75 Å", "energy_meV_per_magnetic_atom": -3.5}, {"order": "spins opposed in half of the Ni–Ni pairs at 3.65 Å, all at 4.70 Å and none at 8.75 Å", "energy_meV_per_magnetic_atom": -3.5}, {"order": "spins opposed in all of the Ni–Ni pairs at 3.65 Å, none at 4.70 Å and all at 8.75 Å", "energy_meV_per_magnetic_atom": -2.5}, {"order": "parallel spins", "energy_meV_per_magnetic_atom": 0}]}, "structure": {"cell": {"a": 5.536, "b": 8.746, "c": 4.696}, "sites": [["N", "2a", 0, 0.0282, 0], ["H", "2a", 0, 0.9563, 0.1771], ["H", "2a", 0, 0.9626, 0.8138], ["H", "4b", 0.1402, 0.3115, 0.5565], ["H", "4b", 0.1532, 0.0946, 0.0053], ["Ni", "2a", 0, 0.4803, 0.1411], ["P", "2a", 0, 0.6911, 0.5668], ["O", "2a", 0, 0.2971, 0.4328], ["O", "2a", 0, 0.6671, 0.8869], ["O", "2a", 0, 0.8637, 0.5033], ["O", "4b", 0.2218, 0.6139, 0.4192]], "relaxed_in": "r²SCAN+U+rVV10 (U = 2.4 eV on Ni)", "starting_structure": "a calculated one from the Materials Project"}, "ground_state": {"method": "r²SCAN+U+rVV10", "program": "dft", "energy_above_hull_meV_per_atom": 0}, "notes_on_the_results": {"notes": ["By their coarse meshes of k-points, the list's energies can be several meV off.", "In a separate calculation of its elastic constants at 0 K, a strain lowered the structure's energy, so it came out mechanically unstable. These values are for it undistorted.", "Spins are opposed in half of the Ni–Ni pairs at 3.65 Å and in none at 4.70 Å. The spins form (110) layers 2.1 to 2.5 Å apart, two up and two down.", "This is the lowest state found from 11 collinear starts. The list's distances and energies, per Ni, are from rougher runs with fewer k-points, on the structure relaxed from parallel spins. With the two compared states relaxed and with the full k-points, this state lies 3.7 meV per Ni below parallel spins. The list leaves out further states, from −2.5 up."]}}